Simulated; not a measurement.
{"formula": "Cu2MgSi4O12", "space_group": "P-1", "property": "band gap under pressure", "method": {"name": "r²SCAN, from cells of slightly less and more volume with the shape and atoms relaxed, at 0 K", "program": "dft", "known_error": "In our tests of r²SCAN on nine mostly stiff crystals without moments, the gap's dE/d ln V was on average 1.0 eV from the measured one and its dE/dP 7 meV per GPa, though a soft crystal's error per GPa can be many times that."}, "notes": ["The remaining notes are on the crystal's structure and ground state.", "In our tests on oxides and fluorides of Cu or Ag that is beyond divalent, the gap in r²SCAN was typically 45 to 65% narrower than HSE06's, which may itself be too wide."], "caution": "Some of these results are doubtful; see the notes after them.", "values": {"gap_slope_with_pressure_meV_per_GPa": 3.7, "gap_slope_with_log_volume_eV": -0.29, "least_direct_gap_slope_with_log_volume_eV": 0.18, "hydrostatic_bulk_modulus_GPa": 79.6}, "structure": {"cell": {"a": 5.253, "b": 5.651, "c": 7.138, "alpha": 83.54, "beta": 81.29, "gamma": 84.2}, "sites": [["Cu", "2i", 0.4899, 0.1773, 0.8139], ["Mg", "1a", 0, 0, 0], ["Si", "2i", 0.2277, 0.4121, 0.1978], ["Si", "2i", 0.2939, 0.7911, 0.6174], ["O", "2i", 0.0576, 0.6212, 0.6873], ["O", "2i", 0.2366, 0.0127, 0.7515], ["O", "2i", 0.2513, 0.686, 0.0989], ["O", "2i", 0.2675, 0.2188, 0.0387], ["O", "2i", 0.2987, 0.8943, 0.3977], ["O", "2i", 0.4453, 0.3728, 0.3394]], "relaxed_in": "r²SCAN", "starting_structure": "a calculated one from the Materials Project"}, "ground_state": {"method": "r²SCAN", "program": "dft", "energy_above_hull_meV_per_atom": 65, "band_gap_eV": 1.27, "magnetic_order": "none"}, "notes_on_the_results": {"notes": ["With 2% less and more volume (steps of 0.02 in ln V), and the shape and atoms relaxed, the pressure changes by +1.71 and −1.47 GPa, which is a bulk modulus of 79.6 GPa. Each 1% of volume changes a by 0.20%, b by 0.50% and c by 0.25%, and the angles too.", "The r²SCAN gap changes by +4 meV when squeezed and by −7 meV when stretched, so dE/d ln V is −0.29 eV and dE/dP is 3.7 meV per GPa.", "The least direct gap changes by −5 meV when squeezed and by +2 meV when stretched, so its dE/d ln V is 0.18 eV and its dE/dP is −2.3 meV per GPa. The two sides differ, so that slope is rough.", "A slope of under 1 eV in the volume is within the method's error, so even its sign is unsure."]}, "run_times": {"this_property": ["r²SCAN relaxation in a fixed cell, 9 runs (19 atoms, 196 k-points): from 22 s (4 steps) to 32 s (5 steps) on 16 vCPUs (AMD EPYC), summing to 4.1 min.", "r²SCAN single point with band energies, 3 runs (19 atoms, 48 k-points, bands at 76 k-points): 7 to 9 s each on 16 vCPUs (AMD EPYC), summing to 24 s.", "Together these used 72 vCPU-minutes."]}}